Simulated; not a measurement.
{"formula": "Cd4TeS3", "space_group": "R3m", "property": "spin–orbit splittings at the band edges", "method": {"name": "r²SCAN with spin–orbit coupling", "program": "dft", "known_error": "In our tests on 11 semiconductors with no atom heavier than tellurium, r²SCAN's split-off energies were typically 5% under the measured ones (in Carrier and Wei, arXiv:cond-mat/0403409), while its gaps are usually too narrow, and its spin splittings have had only one test against measurement (Sakano et al., arXiv:1205.3005)."}, "notes": ["The bands, and so the gap, were made self-consistent with spin–orbit coupling, with no atom moved.", "The remaining notes are on the crystal's structure and ground state.", "With spin–orbit coupling a gap in r²SCAN+rVV10 is usually too narrow, so it needn't be nearer the real one than the gap without."], "caution": "The crystal's structure or ground state is in some doubt; see the notes after the results.", "values": {"r²SCAN_gap_without_the_coupling_eV": 0.26, "r²SCAN_gap_with_the_coupling_eV": 0.0}, "structure": {"cell": {"a": 4.249, "c": 41.766}, "sites": [["Cd", "3a", 0, 0, 0], ["Cd", "3a", 0, 0, 0.2364], ["Cd", "3a", 0, 0, 0.4906], ["Cd", "3a", 0, 0, 0.745], ["Te", "3a", 0, 0, 0.3038], ["S", "3a", 0, 0, 0.0603], ["S", "3a", 0, 0, 0.5514], ["S", "3a", 0, 0, 0.8058]], "relaxed_in": "r²SCAN+rVV10", "starting_structure": "a calculated one from the Alexandria database"}, "ground_state": {"method": "r²SCAN+rVV10", "program": "dft", "energy_above_hull_meV_per_atom": 39, "magnetic_order": "none"}, "notes_on_the_results": {"notes": ["With the coupling any gap is under 0.05 eV in this functional, so there are no band edges to tell of.", "HSE06 with the coupling keeps a gap, of 0.36 eV.", "The remaining notes are on the crystal's structure and ground state.", "In r²SCAN+rVV10, a gap as narrow as this crystal's is often half the real one, or less."]}, "run_times": {"this_property": ["r²SCAN single point, 2 runs (8 atoms): 4 s (49 k-points) and 7 s (196 k-points) on 4 vCPUs (AMD EPYC).", "r²SCAN single point with band energies, 2 runs (8 atoms, 121 k-points): 8 s (bands at 3 k-points) and 27 s (bands at 88 k-points) on 4 vCPUs (AMD EPYC).", "r²SCAN+SOC single point with band energies (8 atoms, 100 k-points, with a search for the band edges): 1.8 min on 16 vCPUs (Intel Xeon).", "Together these used 31 vCPU-minutes."]}}